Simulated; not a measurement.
{"subject": "A step of wet etching: the Si–H bond of Si(OH)₃–H, attacked in water by HO₂⁻, as an oxidant, with 3 further water molecules", "context": "The molecule can be a dissolved product of etching. The etchant is met in the SC-1 clean. Clusters and etchants are crossed systematically, so this needn't be a workable etch, and one step's rate isn't a film's etch rate.", "cluster_smiles": "O[Si:1](O)(O)[H:2]", "etchant_smiles": "[O-:3][OH:4]", "numbered_atoms": "1 is the centre, 2 leaves it, and 3 or an atom like it attacks, and parts from 4. Protons on N, O, S and halogens are free to move, so the names are of the starting forms.", "total_charge": -1, "method": {"search": "A learned potential (OrbMol-v2), with a correction for the solvent that we fitted to DFT, searched at random for the complexes, intermediates and saddles, with protons passing directly or by way of the other molecules. It kept only paths on which the named etchant breaks the named bond, though a water may bind the centre too, and which leave the cluster's other bonds whole. So an attack by another of the molecules, on another bond or on a capping group may be faster. Most of that search ran on a quicker network that we taught to copy the potential, which then refined the lowest. All structures are closed shells, so no path by way of radicals, or of the solid's own electrons and holes, was searched.", "structures_and_vibrations": "B3LYP-D4 in PySCF, in a C-PCM continuum of water with SMD's radii (but at least 2 Å for metals), then converged the lowest candidates, followed each saddle downhill to both its ends by relaxations in short steps, and gave the vibrations, by differences of its forces. Its basis is def2-SVP on H to F, and def2-TZVP on heavier atoms without the main groups' f functions, with diffuse functions on N, chalcogens and halogens. Every structure, vibration and energy here is from DFT or beyond. ", "energies": "Final energies are single points by PySCF, in the def2-TZVPD basis with density fitting, in SMD's continuum of water at 25 °C, with SMD18's radii for Br and I and at least 2 Å for each metal. Elements past Kr have def2's scalar-relativistic core potentials, and there is no other relativity, no spin–orbit coupling and no counterpoise correction. The second continuum is C-PCM, with 1.2 times the van der Waals radii (1.32 Å for H, and at least 2.4 Å for metals) and no surface tensions. The values in a vacuum are on the same structures. There most ions with two or more negative charges don't bind their last electrons, which only the basis holds in. CCSD(T) is a composite estimate of its basis limit in a vacuum, with ωB97M-V's solvation energy added: Hartree–Fock in quadruple zeta, MP2's correlation extrapolated from triple and quadruple zeta (both by PySCF), and Psi4's DLPNO-CCSD(T) less its local MP2 in triple zeta, with its normal cut-offs, but for a tight one on pairs and looser ones on triples. The bases are jun-cc-pV(n+d)Z for H, B to F and Al to Cl, cc-pwCVnZ for the d block, and aug-cc-pwCVnZ less its highest diffuse shell for the heavier p block, with core potentials from Cu on. The d block's outer cores and the heavier p block's d shells are correlated, and other cores are frozen. On 14 small reactions of ours, the local approximation was 0.014 eV (0.6% of their mean size) from canonical CCSD(T) on average, and at most 0.04 eV (3%), and bound every complex a little too weakly.", "charges_and_bond_orders": "Charges, Wiberg's bond orders (both in intrinsic atomic orbitals) and frontier levels are ωB97M-V's in SMD. Atoms are numbered by their lines in that point's own structure, and angles are in degrees.", "free_energies": "A free energy adds to each method's energy the zero-point and thermal terms of a rigid rotor and harmonic oscillator, with Grimme's free-rotor entropy for soft modes, at 1 mol/L. Each state is the lowest arrangement that was found for it, with no symmetry number or entropy of conformers, so values are for one bond. Changes of conformer and of hydrogen bonds, the moves of protons away from an intermediate's centre or within the reactants' and products' complexes, and a metal's uptake of water are all taken to be fast.", "barriers_and_rates": "The barrier is the largest rise in free energy along the path, from the separate reactants, their complex, or any intermediate that is reached before that rise's top. B3LYP-D4, with estimated thermal terms, judges which minima off the path are so reached. But where such a minimum seemed deep enough to raise the barrier, and its way in lay within about 30 kJ/mol of that top, ωB97M-V at 25 °C settles it for all methods. Every method's barrier is along the path that is lowest by ωB97M-V, which needn't be its own lowest. Rates are Eyring's, with no tunnelling or recrossing. The continuum is that of pure water at 25 °C at every temperature, which is a rough stand-in for a hot or concentrated bath, and its own entropy is counted in the energy. Bringing molecules together costs a gas's entropy here, so a barrier from the separate reactants probably grows too fast with temperature, by roughly 15 kJ/mol in 100 K, and these rates give no reliable activation energy."}, "known_errors": "These calculations missed their check against measurements, in every method. On 31 measured rates of molecules in water, ωB97M-V's barriers are 13 kJ/mol (17%) off on average, which is over a hundredfold in rate. It orders 49 of 53 clearly different pairs of molecules' rates rightly, but its differences are about as far off as the measured ones are large. Against 19 etch rates of Si, Ge and their compounds, each taken as one site's barrier, it's 27 kJ/mol (30%) off, and orders only 16 of 21 clear pairs rightly, so it doesn't predict selectivities. Its 22 activation energies are 30 kJ/mol (51%) too low on average. No molecule tested an oxidation, fluoride's attack on Si, or any bond of Si or Ge but Si–O, and nothing tested HfO₂, ZrO₂, a low-k film or any III–V compound but AlN. For Si–Si and Si–H bonds, ωB97M-V's barriers are 4 kJ/mol (5%) off on average against five etch rates of silicon, in baths with no oxidant. In our oxidations by peroxides, ωB97M-V is on average 14 kJ/mol (about 12% of the barrier) above CCSD(T) at 100 highest saddles whose O–O is over 1.7 Å, by up to 49, but on average level with it at 292 shorter ones. So a barrier with a long O–O is probably too high, and its choice between two mechanisms with unlike O–O lengths is unreliable. The products' complex is the lowest oxidised form that was found, which may lie further steps beyond the last saddle. In our own tests, three new searches in place of the one, with an earlier and less thorough way of following them up, moved 102 barriers by 4 kJ/mol (6%) on average, 13 of them by over 10, and by at most 26. Converging and vibrating the structures again in a triple-zeta basis on every atom moved 21 smaller cases' barriers by 1.2 kJ/mol (1.4%) on average, and by at most 4. The forces leave out the grid's response. Adding it, on a finer grid, moved 34 structures' free energies by 0.3 kJ/mol on average (0.4% of a typical barrier), and by at most 3.", "separate_reactants": {"about": "The zero of every level is the cluster alone at 1 mol/L, and the etchant together with its waters at 1 mol/L, each in the continuum. The etchant's waters are arranged as in a further search, for forms with fewer hydrogen bonds, whose softer vibrations lower the free energy. ", "cluster": {"centre": "Si2", "centre's_charge": 1.71, "centre's_neighbours": [{"atoms": "Si2–H6", "group": "H, which leaves", "length_ang": 1.467, "bond_order": 0.85, "charge": -0.22}, {"atoms": "Si2–O1", "group": "OH", "length_ang": 1.639, "bond_order": 0.76, "charge": -0.92, "hydrogen_bonds_accepted": 0, "angle_from_the_leaving_atom": 106}, {"atoms": "Si2–O3", "group": "OH", "length_ang": 1.643, "bond_order": 0.76, "charge": -0.92, "hydrogen_bonds_accepted": 0, "angle_from_the_leaving_atom": 105}, {"atoms": "Si2–O4", "group": "OH", "length_ang": 1.646, "bond_order": 0.74, "charge": -0.92, "hydrogen_bonds_accepted": 0, "angle_from_the_leaving_atom": 114}], "highest_filled_eV": -11.606, "lowest_empty_eV": 0.813}, "etchant_with_its_waters": {"molecules": "HO₂⁻ + 3 H₂O", "highest_filled_eV": -8.871, "imaginary_modes_counted_as_real_per_cm": ["54i"]}}, "mechanism": "oxidation in several steps", "lowest_path_found": [{"point": "the reactants' complex", "molecules": "SiH₃O₃⁻ + H₂O₂ + 3 H₂O", "free_energy_at_25_C_kJ_per_mol": {"ωB97M-V": 3.9, "PBE0-D3(BJ)": -2.3, "r²SCAN-D4": -5.7, "LC-ωPBE-D3(BJ)": 8.5, "CCSD(T)": 5.6, "ωB97M-V in C-PCM": -3.5}, "energy_without_thermal_terms_by_ωB97M-V_kJ_per_mol": -78.7, "centre": "Si2", "centre's_charge": 1.63, "centre's_neighbours": [{"atoms": "Si2–H5", "group": "H, which leaves", "length_ang": 1.484, "bond_order": 0.82, "charge": -0.26}, {"atoms": "Si2–O1", "group": "O", "length_ang": 1.601, "bond_order": 0.93, "charge": -1.08, "hydrogen_bonds_accepted": 2, "angle_from_the_leaving_atom": 114}, {"atoms": "Si2–O3", "group": "OH", "length_ang": 1.67, "bond_order": 0.69, "charge": -0.96, "hydrogen_bonds_accepted": 0, "angle_from_the_leaving_atom": 107}, {"atoms": "Si2–O4", "group": "OH", "length_ang": 1.656, "bond_order": 0.74, "charge": -0.95, "hydrogen_bonds_accepted": 0, "angle_from_the_leaving_atom": 103}]}, {"point": "saddle 1", "what": "Between the two ends of its descents, Si2–O6 forms.", "unstable_mode_per_cm": "79i", "that_mode_mostly_changes": ["Si2–O6"], "free_energy_at_25_C_kJ_per_mol": {"ωB97M-V": 28.6, "PBE0-D3(BJ)": 31.3, "r²SCAN-D4": 23.8, "LC-ωPBE-D3(BJ)": 36.0, "CCSD(T)": 31.9, "ωB97M-V in C-PCM": 26.2}, "energy_without_thermal_terms_by_ωB97M-V_kJ_per_mol": -44.0, "centre": "Si2", "centre's_charge": 1.66, "centre's_neighbours": [{"atoms": "Si2–H5", "group": "H, which leaves", "length_ang": 1.469, "bond_order": 0.82, "charge": -0.24}, {"atoms": "Si2–O1", "group": "OH", "length_ang": 1.651, "bond_order": 0.74, "charge": -0.94, "hydrogen_bonds_accepted": 0, "angle_from_the_leaving_atom": 118}, {"atoms": "Si2–O3", "group": "OH", "length_ang": 1.661, "bond_order": 0.71, "charge": -0.93, "hydrogen_bonds_accepted": 0, "angle_from_the_leaving_atom": 116}, {"atoms": "Si2–O4", "group": "OH", "length_ang": 1.673, "bond_order": 0.7, "charge": -0.94, "hydrogen_bonds_accepted": 0, "angle_from_the_leaving_atom": 100}, {"atoms": "Si2–O6", "group": "O(O)", "length_ang": 2.471, "bond_order": 0.17, "charge": -0.55, "hydrogen_bonds_accepted": 2, "angle_from_the_leaving_atom": 75}]}, {"point": "intermediate 1", "what": "an adduct", "molecules": "SiH₅O₅⁻ + 3 H₂O", "free_energy_at_25_C_kJ_per_mol": {"ωB97M-V": 16.6, "PBE0-D3(BJ)": 19.1, "r²SCAN-D4": 12.3, "LC-ωPBE-D3(BJ)": 24.5, "CCSD(T)": 16.7, "ωB97M-V in C-PCM": 10.2}, "energy_without_thermal_terms_by_ωB97M-V_kJ_per_mol": -67.2, "centre": "Si2", "centre's_charge": 1.62, "centre's_neighbours": [{"atoms": "Si2–H5", "group": "H, which leaves", "length_ang": 1.497, "bond_order": 0.78, "charge": -0.26}, {"atoms": "Si2–O1", "group": "OH", "length_ang": 1.693, "bond_order": 0.67, "charge": -0.9, "hydrogen_bonds_accepted": 1, "angle_from_the_leaving_atom": 130}, {"atoms": "Si2–O3", "group": "OH", "length_ang": 1.764, "bond_order": 0.56, "charge": -0.91, "hydrogen_bonds_accepted": 1, "angle_from_the_leaving_atom": 91}, {"atoms": "Si2–O4", "group": "OH", "length_ang": 1.701, "bond_order": 0.65, "charge": -0.89, "hydrogen_bonds_accepted": 1, "angle_from_the_leaving_atom": 117}, {"atoms": "Si2–O6", "group": "O(O)", "length_ang": 1.815, "bond_order": 0.53, "charge": -0.59, "hydrogen_bonds_accepted": 0, "angle_from_the_leaving_atom": 81}]}, {"point": "saddle 2", "what": "Between the two ends of its descents, H5–O6 forms, Si2–H5 breaks, O6–O7 breaks and H13 moves from O4 to O7.", "unstable_mode_per_cm": "682i", "that_mode_mostly_changes": ["H5–O6", "O6–O7"], "free_energy_at_25_C_kJ_per_mol": {"ωB97M-V": 69.1, "PBE0-D3(BJ)": 52.1, "r²SCAN-D4": 17.6, "LC-ωPBE-D3(BJ)": 93.9, "CCSD(T)": 54.6, "ωB97M-V in C-PCM": 59.3}, "energy_without_thermal_terms_by_ωB97M-V_kJ_per_mol": -6.4, "centre": "Si2", "centre's_charge": 1.73, "centre's_neighbours": [{"atoms": "Si2–H5", "group": "H, which leaves", "length_ang": 1.617, "bond_order": 0.5, "charge": -0.2}, {"atoms": "Si2–O1", "group": "OH", "length_ang": 1.677, "bond_order": 0.69, "charge": -0.93, "hydrogen_bonds_accepted": 0, "angle_from_the_leaving_atom": 94}, {"atoms": "Si2–O3", "group": "OH", "length_ang": 1.685, "bond_order": 0.65, "charge": -0.9, "hydrogen_bonds_accepted": 1, "angle_from_the_leaving_atom": 95}, {"atoms": "Si2–O4", "group": "OH", "length_ang": 1.693, "bond_order": 0.64, "charge": -0.91, "hydrogen_bonds_accepted": 1, "angle_from_the_leaving_atom": 160}, {"atoms": "Si2–O6", "group": "O(O)", "length_ang": 1.694, "bond_order": 0.67, "charge": -0.59, "hydrogen_bonds_accepted": 0, "angle_from_the_leaving_atom": 62}], "other_changing_bonds": [{"atoms": "H5–O6", "length_ang": 1.705, "bond_order": 0.23}, {"atoms": "O6–O7", "length_ang": 1.726, "bond_order": 0.68}]}, {"point": "the products' complex", "molecules": "SiH₃O₄⁻ + 4 H₂O", "free_energy_at_25_C_kJ_per_mol": {"ωB97M-V": -438.5, "PBE0-D3(BJ)": -435.6, "r²SCAN-D4": -442.2, "LC-ωPBE-D3(BJ)": -433.7, "CCSD(T)": -447.5, "ωB97M-V in C-PCM": -441.0}, "energy_without_thermal_terms_by_ωB97M-V_kJ_per_mol": -524.4, "centre": "Si2", "centre's_charge": 1.87, "centre's_neighbours": [{"atoms": "Si2–H5", "group": "H(O), which leaves", "length_ang": 2.244, "bond_order": 0, "charge": 0.38}, {"atoms": "Si2–O1", "group": "OH", "length_ang": 1.661, "bond_order": 0.7, "charge": -0.95, "hydrogen_bonds_accepted": 0}, {"atoms": "Si2–O3", "group": "OH", "length_ang": 1.659, "bond_order": 0.7, "charge": -0.93, "hydrogen_bonds_accepted": 0}, {"atoms": "Si2–O4", "group": "O", "length_ang": 1.591, "bond_order": 0.96, "charge": -1.1, "hydrogen_bonds_accepted": 2}, {"atoms": "Si2–O6", "group": "OH", "length_ang": 1.663, "bond_order": 0.7, "charge": -0.96, "hydrogen_bonds_accepted": 0}]}], "barrier": {"at_25_C_kJ_per_mol": {"ωB97M-V": 69.1, "PBE0-D3(BJ)": 54.4, "r²SCAN-D4": 29.4, "LC-ωPBE-D3(BJ)": 93.9, "CCSD(T)": 54.6, "ωB97M-V in C-PCM": 62.7}, "range_over_the_methods_kJ_per_mol": 64.5, "that_range_as_percent_of_ωB97M-V's_barrier": 93, "by_ωB97M-V_it_runs": "from the separate reactants to saddle 2", "its_parts_by_ωB97M-V_kJ_per_mol": {"energy_in_a_vacuum": -69.7, "the_continuum": 63.3, "zero_point_energy": 14.4, "thermal_enthalpy": -6.6, "minus_T_times_entropy": 67.7}, "the_same_rise_by_the_structures'_B3LYP-D4_kJ_per_mol": 57.8}, "rates": [{"celsius": 25, "barrier_by_ωB97M-V_kJ_per_mol": 69.1, "log10_of_the_rate_per_second_with_1_mol_per_L_of_etchant": {"ωB97M-V": 0.7, "PBE0-D3(BJ)": 3.3, "r²SCAN-D4": 7.6, "LC-ωPBE-D3(BJ)": -3.7, "CCSD(T)": 3.2, "ωB97M-V in C-PCM": 1.8}, "log10_of_the_dilute_rate_constant_from_the_separate_reactants_by_ωB97M-V_L_per_mol_s": 0.7}, {"celsius": 80, "barrier_by_ωB97M-V_kJ_per_mol": 81.0, "log10_of_the_rate_per_second_with_1_mol_per_L_of_etchant": {"ωB97M-V": 0.9, "PBE0-D3(BJ)": 3.4, "r²SCAN-D4": 7.7, "LC-ωPBE-D3(BJ)": -2.8, "CCSD(T)": 3.0, "ωB97M-V in C-PCM": 2.3}}], "net_reaction": {"about": "That bond's reaction with the neutral reagent, between separate molecules in the continuum with no explicit water, each at 1 mol/L but for water, which is pure. The path's own products may differ from these, as by taking up water. Against eight measured equilibria, ωB97M-V's net reactions are 28 kJ/mol (109%) too favourable for the four in which HF replaces a borate's OH, and 6 (47%) off on average for the rest.", "smiles": "OO + O[SiH](O)O >> O + O[Si](O)(O)O", "free_energy_at_25_C_kJ_per_mol": {"ωB97M-V": -445.9, "PBE0-D3(BJ)": -440.1, "r²SCAN-D4": -444.7, "LC-ωPBE-D3(BJ)": -446.7, "CCSD(T)": -458.0, "ωB97M-V in C-PCM": -443.3}, "energy_without_thermal_terms_by_ωB97M-V_kJ_per_mol": -464.2}, "starts_in_the_search": 8762, "series": ["Si–H, with OH or SiH₃ on the centre, in which what changes is the number of SiH₃ groups on the centre", "Si–H, with OH or GeH₃ on the centre, in which what changes is the number of GeH₃ groups on the centre", "Si–H, with H or OH on the centre, in which what changes is the number of OH groups on the centre", "Si–H, with OH or F on the centre, in which what changes is the number of F groups on the centre", "Si(OH)₃–H with each etchant"], "structures_ang": {"the separate cluster": ["O 0.189 -1.413 -0.868", "Si 0.120 0.157 -0.403", "O 1.232 0.567 0.734", "O -1.411 0.406 0.147", "H -0.138 -2.109 -0.278", "H 0.459 0.957 -1.584", "H 1.162 0.207 1.633", "H -1.613 1.229 0.619"], "the reactants' complex": ["O 0.859 0.449 -1.330", "Si -0.407 -0.143 -2.111", "O -1.817 0.487 -1.474", "O -0.534 -1.794 -2.076", "H -0.409 0.159 -3.564", "O 0.376 2.702 -0.173", "O -0.929 2.403 0.376", "O -0.101 -2.898 0.415", "O 1.389 -0.676 0.945", "O -0.197 0.909 2.475", "H 0.609 1.830 -0.664", "H -1.660 1.185 -0.800", "H -0.441 -2.233 -1.195", "H -0.704 1.894 1.208", "H 0.472 -2.152 0.725", "H -0.881 -2.872 0.990", "H 2.346 -0.737 1.082", "H 1.250 -0.235 0.035", "H 0.326 1.401 3.126", "H 0.453 0.321 2.009"], "saddle 1": ["O -0.902 0.833 -1.941", "Si 0.615 1.176 -1.387", "O 1.586 -0.154 -1.167", "O 1.333 1.912 -2.706", "H 0.762 2.248 -0.394", "O -0.421 0.274 0.667", "O -1.573 -0.532 0.256", "O -0.175 -2.930 0.242", "O 0.960 -1.360 2.183", "O -1.567 2.400 1.706", "H -1.409 0.279 -1.300", "H 1.290 -0.714 -0.432", "H 1.352 1.413 -3.536", "H -1.189 -1.441 0.182", "H 0.346 -2.558 0.995", "H -0.645 -3.694 0.609", "H 1.897 -1.137 2.078", "H 0.457 -0.658 1.658", "H -1.124 1.592 1.297", "H -1.593 3.052 0.991"], "intermediate 1": ["O 0.429 -1.061 -1.171", "Si -0.753 0.147 -1.074", "O -1.773 -0.951 -0.144", "O -0.478 1.237 0.203", "H -1.881 0.468 -2.004", "O 0.134 1.200 -2.256", "O 1.596 1.195 -2.143", "O 1.320 -2.183 1.226", "O 1.622 2.907 0.009", "O -1.193 -1.634 2.396", "H 1.233 -0.704 -1.588", "H -2.711 -0.724 -0.210", "H -0.812 0.931 1.059", "H 1.760 1.855 -1.423", "H 1.046 -1.813 0.356", "H 0.511 -2.075 1.770", "H 2.293 2.680 0.670", "H 0.833 2.350 0.236", "H -1.468 -1.402 1.467", "H -1.708 -2.422 2.624"], "saddle 2": ["O -0.344 2.086 2.198", "Si -0.574 1.149 0.825", "O -1.320 -0.322 1.169", "O 1.009 0.554 0.731", "H -1.941 1.898 0.397", "O -0.673 1.794 -0.737", "O 0.725 1.533 -1.717", "O -0.050 -0.880 -2.840", "O 1.927 -2.000 0.860", "O -0.498 -2.402 -0.504", "H -1.120 2.597 2.470", "H -2.279 -0.272 1.292", "H 1.396 0.837 -0.121", "H 0.767 2.417 -2.116", "H 0.218 0.005 -2.503", "H -0.203 -1.419 -2.032", "H 1.882 -2.326 1.771", "H 1.596 -1.066 0.903", "H -0.917 -1.713 0.058", "H 0.397 -2.470 -0.103"], "the products' complex": ["O 1.212 0.824 -1.788", "Si 1.215 1.311 -0.200", "O 2.535 2.315 -0.179", "O 1.265 0.106 0.837", "H -0.951 1.816 0.100", "O -0.096 2.304 0.048", "O 0.725 -2.279 -0.118", "O -0.837 -0.265 2.368", "O -0.946 -0.987 -1.810", "O -2.286 0.550 0.152", "H 0.476 0.213 -2.005", "H 2.868 2.567 0.694", "H 0.976 -1.382 0.278", "H 0.290 -2.760 0.601", "H -0.846 -1.211 2.576", "H 0.002 -0.123 1.821", "H -1.317 -1.511 -2.536", "H -0.424 -1.619 -1.249", "H -1.955 -0.032 -0.566", "H -1.907 0.163 0.977"]}, "run_times": ["search by a learned potential (OrbMol-v2) plus a model of solvation, 2 runs (12 to 20 atoms): 329 to 1,085 s each on 16 vCPUs (AMD EPYC).", "convergence of saddles, with the descents to their ends, by B3LYP-D4 in C-PCM water, in PySCF, 2 runs (20 atoms): 328 to 424 s each on 8 vCPUs (AMD EPYC, Intel Xeon).", "relaxation of the lowest candidates by B3LYP-D4 in C-PCM water, in PySCF, 3 runs (20 atoms): 181 to 235 s each on 8 vCPUs (AMD EPYC).", "vibrations by B3LYP-D4 in C-PCM water, in PySCF, 5 runs (20 atoms): 255 to 414 s each on 16 vCPUs (AMD EPYC).", "search by a learned potential (OrbMol-v2) plus a model of solvation, 4 runs (3 to 9 atoms): 10 to 208 s each on 4 vCPUs (AMD EPYC).", "relaxation of the lowest candidates by B3LYP-D4 in C-PCM water, in PySCF, 5 runs (3 to 12 atoms): 17 to 139 s each on 4 vCPUs (AMD EPYC).", "vibrations by B3LYP-D4 in C-PCM water, in PySCF, 5 runs (3 to 12 atoms): 7 to 170 s each on 4 vCPUs (AMD EPYC).", "def2-TZVPD single points in PySCF, in four functionals in SMD water, and in ωB97M-V also in C-PCM and a vacuum, 10 runs (3 to 20 atoms): 18 to 565 s each on 4 vCPUs (AMD EPYC, Intel Xeon)."]}